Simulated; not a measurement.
{"formula": "Cd5SeS4", "space_group": "R3m", "property": "point defect", "of": {"defect": "Li on Cd's site", "site": ["Cd", "3a", 0, 0, 0.3987]}, "method": {"name": "DD-RSH-CAM supercell at one k-point, with the atoms held where r²SCAN+rVV10 left them after a search in PBEsol, and corrected for its size", "program": "VASP 6.6.1, with our DFT code for the band gap and the permittivities, and pydefect 0.10.1 for the correction", "known_error": "Four deep acceptors' levels were 0.4 to 1.2 eV deeper than measured."}, "notes": ["This Li has no valence electron left to give once the defect's charge is −1, so at +1 the further holes are on the host's atoms, some of which may have formed a new bond. Only the nearest neighbours are listed, so longer bonds may be left out.", "The remaining notes are on the crystal's structure and ground state.", "The gap in r²SCAN+rVV10 is typically 20 to 30% too narrow, by our tests."], "caution": "Some of these results are doubtful; see the notes after them.", "values": {"host_band_gap_eV": 2.22, "stable_charges": [1, -1], "further_charges_may_be_stable": true, "transition_levels": [{"charges": "+1/-1", "above_valence_band_eV": 0.51, "below_conduction_band_eV": 1.71}]}, "structure": {"cell": {"a": 4.171, "c": 51.133}, "sites": [["Cd", "3a", 0, 0, 0], ["Cd", "3a", 0, 0, 0.1965], ["Cd", "3a", 0, 0, 0.3987], ["Cd", "3a", 0, 0, 0.5955], ["Cd", "3a", 0, 0, 0.7976], ["Se", "3a", 0, 0, 0.6471], ["S", "3a", 0, 0, 0.0494], ["S", "3a", 0, 0, 0.2461], ["S", "3a", 0, 0, 0.4483], ["S", "3a", 0, 0, 0.8472]], "relaxed_in": "r²SCAN+rVV10", "starting_structure": "a calculated one from the Alexandria database"}, "ground_state": {"method": "r²SCAN+rVV10", "program": "our DFT code", "energy_above_hull_meV_per_atom": 7, "magnetic_order": "none"}, "notes_on_the_results": {"notes": ["Charges from +1 to −1 were calculated, in a supercell of 70 atoms whose images lie 11.0 Å apart. There, at one k-point, VASP relaxed ten defect structures with PBEsol, and then, with r²SCAN+rVV10, the best at each charge that the defect held. A relaxation stops, often at its first step in the second functional, once it is predicted to gain under 4 meV more in the first or 8 meV in the second, and that gain is counted. One that runs out of steps may have up to 50 meV left. The size correction (after Kumagai and Oba) uses a static permittivity of 9.1 to 9.2 by axis. Of three sites it is on the one that is lowest at a charge of −1, by 0.02 and 0.07 eV in PBEsol. Its other charges were started only there, and on another site its levels may differ. Of the five sites that Cd has, only three were calculated.", "VASP then ran DD-RSH-CAM on three of the defect's structures and on the perfect cell, with the atoms held. Those are the states that were stable in r²SCAN or might become so, and the hybrid hasn't tested any other charge. The valence-band top is the perfect cell's highest level, moved by r²SCAN's step from its k-point to the true top, and the gap of 2.2 eV is DD-RSH-CAM's by our DFT code. DD-RSH-CAM's share of exact exchange falls from 100% at short range to 18% at long range, which is the inverse of the crystal's electronic permittivity, and is half way between at 0.4 Å.", "As the Fermi level rises through the gap, the defect's charge goes from +1 to −1. (+1/−1) lies 0.51 eV above the valence-band top and 1.71 eV below the conduction-band bottom. It takes more than one electron at once (negative U), and there the charge 0 lies 0.37 eV higher by a hydrogen-like estimate.", "Counting from the valence-band top, the study from r²SCAN+rVV10's energies, in HSE06's gap of 1.7 eV, has (0/−1) shallow, about 0.14 eV from its own band's edge by a hydrogen-like model.", "At a charge of −1, it has 4 S at 2.44 to 2.47 Å, where Cd had 4 S at 2.54 Å. At a charge of +1, it has 4 S at 2.32 to 2.43 Å, where Cd had 4 S at 2.54 Å, and lies 0.5 Å off the site, and 2 S atoms have moved 1.0 to 1.1 Å off their sites.", "In DD-RSH-CAM some of the charge is in a band at a charge of 0, so that state is left out.", "A charge of 0 came out stable in r²SCAN, and here its energy is only an estimate, so the level that skips it may be false."]}, "run_times": {"this_property": ["Our DFT code, r²SCAN DFPT permittivity and Born charges with their ground state (10 atoms, 121 k-points, 864-point k-mesh for the field's response in a reduced basis): 13 min on 16 vCPUs (Intel Xeon).", "Our DFT code, RPA@r²SCAN dielectric matrix at one q-point with its ground state (10 atoms, 4 k-points, 1,071 empty bands, 150 eV screening cutoff): 30 s on 16 vCPUs (AMD EPYC).", "Our DFT code, DD-RSH-CAM single point (10 atoms, 100 k-points): 1.8 min on 16 vCPUs (Intel Xeon).", "Our DFT code, r²SCAN single point, 2 runs (10 atoms): 5 s (49 k-points) and 12 s (196 k-points) on 4 vCPUs (Intel Xeon).", "Our DFT code, r²SCAN single point with band energies, 3 runs (10 atoms): from 11 s (100 k-points, bands at 4 k-points) to 26 s (49 k-points, bands at 3 k-points) on 4 vCPUs (Intel Xeon), summing to 53 s.", "Our DFT code, HSE06 single point (10 atoms, 100 k-points): 60 s on 16 vCPUs (Intel Xeon).", "Our DFT code, r²SCAN DFPT Γ-point phonons, permittivity and Born charges with their ground state (10 atoms, 121 k-points, 864-point k-mesh for the field's response in a reduced basis): 24 min on 16 vCPUs (Intel Xeon).", "pydefect, finite-size charge corrections, 14 runs: 2 to 4 s each on 4 vCPUs (Intel Xeon), summing to 34 s.", "Its runs, timed or not, include those on the perfect crystal, and the semilocal search for the defect's structures."]}}